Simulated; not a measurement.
{"material": "amorphous SiO₂/largely crystalline HfO₂ with an oxide layer of 75% Ag and 25% Mo", "family": "dipole layers between amorphous silica and largely crystalline hafnia", "design": {"dopant": "Mo", "codopant": "Ag", "share": 75}, "added_cations_1e14_per_cm2": {"Ag": 5.44, "Mo": 1.81}, "method": "Learned potentials made this structure. NEP89 quenched the two films, and PET-MAD relaxed them, and then, with every mass set to 25 u, melted the middle of the stack at 5000 K, held it at 3200 K for 4.5 ps, cooled it to 1400 K in 9 ps and then to 100 K, and relaxed it. r²SCAN at 500 eV (PAW, Γ point, dipole correction) then relaxed it for up to 12 steps, towards 0.12 eV/Å. Atoms tagged 0 stayed where the potentials put them, and those tagged 2 moved as one body. The undoped stacks' and crystalline oxides' values were calculated beforehand in the DFT code, with the same PAW files. A threshold shift is the vacuum step of a blank, which is the same stack with a layer of HfO₂, less this stack's.", "check_against_measurements": "This method missed its check: for six elements, differences between mean shifts were 0.32 V off, where 0.25 was allowed and predicting no change gives 0.44. That supports a large change's direction, and not its size. The other quantities are unchecked. No measured shift was compared for Ag. No measured shift was compared for Mo.", "limits": "There is no silicon channel, gate metal or fixed charge, and the layer was put at the interface by hand. The potentials have no explicit long-range electrostatics. PET-MAD's energies favour large dipoles more than r²SCAN's do, so it probably exaggerates differences between layers. The slab's free faces can set its gap. The melt's height is fixed by an assumed volume for each oxide, which the added thickness mostly repeats.", "note": "This is one small glass. Its step scatters from glass to glass by 0.6 to 1.2 V, depending on the layer, so only the mean of many is a prediction. A state's shares are as the DFT code divides it among the atoms, and another division would give other shares.", "zero_of_the_shifts": "The blank only adds HfO₂ to HfO₂, which should shift nothing, yet its vacuum step lies 0.26 ± 0.05 V from that of the stack with no layer, for an unknown cause. So the zero of these shifts is unsure by about that much, and those from the blank were mostly more negative than the measured ones.", "threshold_shift_of_all_cells_V": {"mean": -0.892, "standard_error": 0.084, "cells": 124, "mean_from_the_stack_with_no_layer": -0.617}, "r2SCAN": {"vacuum_step_hafnia_less_silica_eV": -0.783, "slab_gap_eV": 1.743, "highest_filled_state_shares": {"O": 0.44, "Si": 0.0, "Hf": 0.03, "Ag": 0.52, "Mo": 0.0}, "lowest_empty_state_shares": {"O": 0.33, "Si": 0.01, "Hf": 0.03, "Ag": 0.57, "Mo": 0.06}, "threshold_shift_V": -1.075, "largest_force_left_eV_per_angstrom": 0.913, "dopants": {"Ag": {"effective_coordination_number": 3.3, "oxygen_bond_angstrom": 2.316, "share_of_its_oxygens_on_Si": 0.24, "share_of_its_oxygens_on_Hf": 0.62}, "Mo": {"effective_coordination_number": 4.02, "oxygen_bond_angstrom": 1.804, "share_of_its_oxygens_on_Si": 0.0, "share_of_its_oxygens_on_Hf": 0.6}}, "Si_O_Si_bridges": 48, "oxygens_on_one_Si": 1, "O_O_bonds": 0}, "structure_from_the_learned_potentials": {"cell_angstrom": [10.5, 10.5, 29.0], "elements": "O O Si O Si O O O O O Si Si O O O O O O O Si O O Si O O O O O Si O O O O Si O Si O Si O O Si O O O Si O O O Si O Si Si Si Si Si O O O O O O O O O Si Si Si Si O Si O Si Hf O O O Hf Hf O O O O O O Hf Hf O O O O O O O O O O O O O O O Hf Hf O O Hf Hf O O Hf Hf O O O Hf O O Hf Hf Hf O Hf O O O O O Hf O O Hf Hf O Hf O O O O Hf Hf O O Hf Hf O O O Ag O Mo O Ag O O Ag Ag O O Ag Ag Mo", "tags": "00010011011110000011101100110101000001010110010010111111110011111000000011221221212122212111122122222211211112222122112211212112221121111212111211111111111111111", "positions_angstrom": [[3.497, 2.172, 6.246], [4.709, 10.22, 8.573], [0.591, 2.062, 8.608], [7.435, 2.561, 9.355], [2.102, 1.363, 6.256], [1.678, 7.81, 5.148], [0.696, 2.06, 10.216], [3.671, 3.76, 12.027], [9.574, 1.588, 8.264], [8.642, 0.413, 10.429], [7.051, 4.081, 9.724], [9.695, 5.149, 11.26], [5.886, 4.179, 10.836], [1.025, 2.388, 5.59], [9.637, 4.157, 6.339], [4.038, 8.484, 5.8], [7.383, 0.137, 8.215], [5.687, 0.768, 6.406], [4.766, 7.926, 10.936], [4.597, 4.956, 11.442], [10.49, 5.93, 10.067], [10.448, 8.305, 8.881], [4.678, 1.02, 9.568], [8.348, 4.65, 10.512], [1.365, 6.654, 7.528], [8.922, 6.267, 7.959], [8.43, 7.607, 10.206], [2.381, 7.893, 9.811], [2.509, 8.99, 5.906], [9.132, 9.153, 12.316], [2.26, 10.498, 5.381], [3.4, 1.422, 10.509], [4.19, 7.248, 8.177], [8.236, 1.189, 9.083], [9.948, 6.637, 5.613], [6.011, 10.142, 7.547], [7.526, 5.428, 5.919], [3.898, 7.199, 9.786], [5.747, 3.474, 6.32], [2.578, 9.153, 13.886], [4.978, 2.168, 6.86], [9.358, 6.362, 12.33], [10.466, 3.891, 11.948], [4.911, 2.234, 8.503], [9.001, 5.64, 6.467], [7.05, 7.522, 12.336], [5.216, 6.1, 6.281], [1.629, 1.094, 7.804], [0.457, 2.327, 11.797], [0.963, 3.523, 7.968], [5.466, 7.718, 12.639], [9.557, 6.998, 9.228], [5.749, 0.368, 12.29], [3.418, 2.169, 11.999], [8.526, 7.704, 11.822], [3.793, 5.638, 10.206], [4.931, 6.058, 12.593], [1.885, 2.018, 12.532], [6.573, 4.87, 8.373], [2.074, 9.091, 7.458], [4.136, 9.181, 16.113], [5.81, 0.673, 10.678], [9.893, 1.29, 12.473], [4.607, 1.429, 12.843], [8.734, 0.231, 12.021], [6.244, 4.941, 6.766], [4.938, 7.596, 6.808], [1.471, 7.997, 8.454], [6.199, 8.6, 7.08], [1.042, 6.544, 5.929], [1.518, 5.007, 5.646], [0.704, 3.779, 6.365], [9.686, 9.22, 19.753], [2.401, 5.173, 18.098], [6.217, 6.486, 22.037], [9.717, 3.963, 21.847], [6.131, 3.914, 19.677], [7.966, 5.37, 22.329], [7.962, 9.25, 23.783], [9.346, 10.346, 17.924], [6.216, 3.961, 21.845], [8.975, 2.707, 18.293], [2.716, 6.485, 22.038], [0.88, 5.262, 20.193], [4.466, 5.371, 22.329], [0.965, 0.123, 22.315], [7.969, 6.811, 23.849], [7.984, 10.256, 20.219], [9.715, 1.242, 22.029], [0.736, 9.184, 15.753], [7.871, 7.7, 19.659], [7.662, 9.996, 15.918], [9.763, 5.146, 18.024], [4.464, 9.251, 23.787], [4.466, 6.81, 23.852], [0.983, 7.883, 20.028], [6.213, 9.214, 21.833], [4.464, 3.997, 23.798], [9.716, 6.488, 22.027], [4.464, 1.555, 23.844], [9.716, 9.217, 21.831], [6.217, 7.96, 23.419], [6.14, 8.644, 16.109], [4.578, 10.488, 20.187], [2.716, 9.211, 21.833], [7.919, 6.484, 18.077], [9.855, 3.898, 19.75], [9.819, 7.795, 18.016], [6.666, 4.864, 17.96], [0.965, 5.371, 22.328], [9.716, 7.958, 23.414], [0.967, 3.997, 23.8], [0.965, 1.554, 23.846], [2.924, 0.135, 18.169], [2.716, 7.96, 23.42], [2.715, 1.238, 22.028], [6.092, 7.485, 17.751], [4.659, 1.033, 18.397], [9.716, 2.704, 23.427], [6.216, 2.704, 23.425], [0.542, 3.304, 16.064], [2.674, 3.989, 19.702], [7.964, 3.997, 23.801], [8.522, 2.082, 15.968], [2.714, 3.961, 21.844], [4.322, 8.0, 19.738], [5.649, 7.64, 14.386], [4.464, 0.122, 22.313], [0.961, 6.81, 23.849], [6.215, 1.238, 22.031], [7.581, 1.084, 17.618], [0.976, 6.636, 18.532], [7.965, 1.555, 23.848], [2.666, 9.155, 19.585], [4.49, 5.032, 20.242], [4.145, 2.878, 18.95], [0.852, 10.36, 20.166], [0.964, 9.25, 23.786], [9.379, 9.021, 16.42], [7.966, 0.124, 22.314], [6.191, 10.018, 18.075], [6.582, 2.034, 19.172], [6.119, 8.847, 19.746], [2.716, 2.704, 23.423], [2.207, 8.022, 17.769], [5.243, 9.416, 12.749], [7.977, 4.859, 20.16], [6.952, 5.802, 14.56], [5.767, 1.584, 16.732], [9.378, 3.535, 16.545], [2.57, 6.847, 15.256], [2.713, 9.383, 11.704], [7.308, 0.578, 12.739], [1.039, 2.821, 19.518], [0.929, 1.142, 17.992], [5.726, 3.724, 16.303], [8.066, 7.467, 16.224], [8.589, 4.748, 15.554], [4.285, 6.288, 17.893], [2.042, 4.85, 15.798], [2.518, 8.565, 15.519]]}, "structure_after_r2SCAN": {"cell_angstrom": [10.5, 10.5, 29.0], "elements": "O O Si O Si O O O O O Si Si O O O O O O O Si O O Si O O O O O Si O O O O Si O Si O Si O O Si O O O Si O O O Si O Si Si Si Si Si O O O O O O O O O Si Si Si Si O Si O Si Hf O O O Hf Hf O O O O O O Hf Hf O O O O O O O O O O O O O O O Hf Hf O O Hf Hf O O Hf Hf O O O Hf O O Hf Hf Hf O Hf O O O O O Hf O O Hf Hf O Hf O O O O Hf Hf O O Hf Hf O O O Ag O Mo O Ag O O Ag Ag O O Ag Ag Mo", "tags": "00010011011110000011101100110101000001010110010010111111110011111000000011221221212122212111122122222211211112222122112211212112221121111212111211111111111111111", "positions_angstrom": [[3.497, 2.172, 6.246], [4.709, 10.22, 8.573], [0.591, 2.062, 8.608], [7.475, 2.574, 9.263], [2.102, 1.363, 6.256], [1.678, 7.81, 5.148], [0.671, 2.098, 10.22], [3.565, 3.749, 11.964], [9.574, 1.588, 8.264], [8.628, 0.432, 10.428], [7.006, 4.029, 9.698], [9.563, 5.158, 11.308], [5.74, 3.907, 10.666], [1.025, 2.388, 5.59], [9.637, 4.157, 6.339], [4.038, 8.484, 5.8], [7.383, 0.137, 8.215], [5.687, 0.768, 6.406], [4.726, 7.855, 10.804], [4.552, 4.813, 11.257], [10.372, 5.923, 10.114], [10.448, 8.305, 8.881], [4.661, 1.031, 9.559], [8.197, 4.648, 10.593], [1.365, 6.654, 7.528], [8.922, 6.267, 7.959], [8.332, 7.602, 10.229], [2.336, 7.821, 9.809], [2.509, 8.99, 5.906], [9.03, 9.155, 12.276], [2.26, 10.498, 5.381], [3.363, 1.396, 10.484], [4.19, 7.248, 8.177], [8.236, 1.189, 9.083], [9.948, 6.637, 5.613], [6.011, 10.142, 7.547], [7.526, 5.428, 5.919], [3.808, 7.112, 9.726], [5.747, 3.474, 6.32], [1.176, 8.857, 13.598], [4.978, 2.168, 6.86], [9.2, 6.368, 12.362], [10.364, 3.892, 11.974], [4.911, 2.234, 8.503], [9.001, 5.64, 6.467], [6.916, 7.652, 12.506], [5.216, 6.1, 6.281], [1.629, 1.094, 7.804], [0.393, 2.335, 11.799], [0.963, 3.523, 7.968], [5.287, 7.707, 12.39], [9.502, 7.028, 9.256], [5.72, 0.435, 12.239], [3.35, 2.15, 11.961], [8.375, 7.712, 11.869], [3.719, 5.54, 10.072], [5.125, 5.903, 12.261], [1.825, 2.024, 12.536], [6.573, 4.87, 8.373], [2.074, 9.091, 7.458], [2.642, 8.34, 15.721], [5.83, 0.799, 10.644], [9.842, 1.293, 12.474], [4.569, 1.482, 12.816], [8.692, 0.229, 12.015], [6.244, 4.941, 6.766], [4.938, 7.596, 6.808], [1.471, 7.997, 8.454], [6.199, 8.6, 7.08], [1.042, 6.544, 5.929], [1.518, 5.007, 5.646], [0.704, 3.779, 6.365], [8.098, 8.798, 19.136], [0.808, 4.736, 17.444], [4.621, 6.061, 21.398], [8.121, 3.538, 21.208], [4.525, 3.457, 19.02], [6.371, 4.946, 21.69], [6.367, 8.825, 23.144], [7.869, 9.868, 17.295], [4.621, 3.537, 21.206], [7.407, 2.221, 17.742], [1.121, 6.061, 21.4], [-0.694, 4.805, 19.564], [2.87, 4.947, 21.69], [-0.631, -0.302, 21.676], [6.374, 6.386, 23.21], [6.438, 9.908, 19.552], [8.12, 0.818, 21.39], [-0.894, 8.328, 15.072], [6.33, 7.312, 19.213], [6.158, 9.56, 15.407], [8.231, 4.63, 17.428], [2.868, 8.826, 23.148], [2.871, 6.386, 23.213], [-0.557, 7.434, 19.409], [4.618, 8.789, 21.194], [2.869, 3.572, 23.159], [8.121, 6.064, 21.388], [2.868, 1.13, 23.205], [8.121, 8.792, 21.192], [4.621, 7.536, 22.78], [4.667, 8.218, 15.741], [2.97, 10.047, 19.546], [1.121, 8.787, 21.194], [6.365, 5.984, 17.718], [8.314, 3.379, 19.146], [8.195, 7.285, 17.499], [5.106, 4.362, 17.291], [-0.631, 4.946, 21.689], [8.121, 7.534, 22.775], [-0.629, 3.572, 23.161], [-0.63, 1.13, 23.207], [1.382, -0.347, 17.466], [1.121, 7.535, 22.781], [1.12, 0.813, 21.388], [4.57, 6.975, 17.41], [3.1, 0.59, 17.756], [8.12, 2.28, 22.788], [4.62, 2.279, 22.786], [-0.883, 2.638, 15.63], [1.099, 3.552, 19.058], [6.369, 3.572, 23.162], [6.915, 1.707, 15.42], [1.119, 3.537, 21.205], [2.678, 7.551, 19.141], [4.512, 7.586, 13.812], [2.869, -0.303, 21.674], [-0.634, 6.385, 23.21], [4.62, 0.814, 21.392], [6.076, 0.625, 17.053], [-0.619, 6.17, 17.938], [6.37, 1.13, 23.208], [1.073, 8.736, 18.958], [2.897, 4.583, 19.595], [2.55, 2.45, 18.257], [-0.715, 9.932, 19.533], [-0.631, 8.825, 23.147], [7.814, 8.471, 15.842], [6.37, -0.3, 21.675], [4.632, 9.545, 17.496], [4.968, 1.587, 18.55], [4.489, 8.366, 19.156], [1.12, 2.279, 22.784], [0.578, 7.57, 17.114], [5.119, 9.48, 12.477], [6.383, 4.5, 19.478], [5.507, 5.24, 14.384], [4.221, 1.072, 16.113], [7.944, 3.065, 15.973], [1.158, 6.256, 14.55], [2.806, 9.296, 12.137], [7.267, 0.592, 12.727], [-0.512, 2.349, 18.922], [-0.56, 0.72, 17.22], [4.018, 3.21, 15.701], [6.438, 6.964, 15.778], [7.454, 4.314, 14.87], [2.73, 5.803, 17.235], [0.661, 4.204, 15.14], [0.983, 7.914, 15.052]]}, "run_times": ["melt and quench of 2 cells with the learned potential PET-MAD, 64 runs (161 atoms): 1,907 to 6,423 s each on 4 vCPUs (AMD EPYC, Intel Xeon).", "r²SCAN relaxation, 124 runs (161 atoms): 119 to 1,151 s each on 16 vCPUs (AMD EPYC, Intel Xeon).", "HSE06 single point, 4 runs (161 atoms): 482 to 932 s each on 16 vCPUs (AMD EPYC, Intel Xeon)."]}